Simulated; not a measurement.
{"formula": "ScInIrO6", "space_group": "P-31c", "property": "altermagnetism and spin splitting", "method": {"name": "r²SCAN", "program": "dft", "known_error": "Its classing of a given order agreed with a second analysis for all 137 antiferromagnets in our tests, so it is as sure as the calculated order and structure."}, "notes": ["These values belong to the calculated collinear order, which may well not be the real one, and another order would have others.", "The values leave out spin–orbit coupling.", "The remaining notes are on the crystal's structure and ground state.", "The magnetic orders were compared without spin–orbit coupling, which is strong on Ir, and can change which is lowest.", "r²SCAN can choose the wrong magnetic order, or give one to a crystal that really has none."], "caution": "The crystal's structure or ground state is in some doubt; see the notes after the results.", "structure": {"cell": {"a": 5.212, "c": 9.074}, "sites": [["Sc", "2c", "1/3", "2/3", 0.25], ["In", "2b", 0, 0, 0], ["Ir", "2d", "2/3", "1/3", 0.25], ["O", "12i", 0.0226, 0.3613, 0.6321]], "relaxed_in": "r²SCAN", "starting_structure": "a calculated one from the Alexandria database"}, "values": {"is_altermagnet": false, "largest_spin_moment_within_a_sphere_μB": 1.07}, "ground_state": {"method": "r²SCAN", "program": "dft", "energy_above_hull_meV_per_atom": 67, "magnetic_order": "antiferromagnetic", "kind_of_order_is_decided_in_this_method": false}, "notes_on_the_results": {"notes": ["In the calculated order, spins are opposed in 2/3 of the Ir–Ir pairs at 5.21 Å and in 2/3 at 5.44 Å. The real crystal's pattern can be another.", "It isn't an altermagnet, since a translation takes one spin's atoms to the other's, which makes the two spins' bands the same at every k-point. None of the orders that were searched is one.", "The remaining notes are on the crystal's structure and ground state.", "The magnetic order is undecided, since the states that were compared may fill their orbitals differently.", "Without a U, the gap in r²SCAN of a compound with moments on an open d shell can be several times too narrow."]}}